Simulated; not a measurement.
{"formula": "Li2Eu5O8", "space_group": "C2/m", "property": "magnetic moments under pressure", "method": {"name": "r²SCAN, from cells of slightly less and more volume with the shape and atoms relaxed, at 0 K", "program": "dft", "known_error": "In our tests of r²SCAN on three strongly magnetic metals, the net moment's fall with pressure was within 12% of the measured one in two of them, but three times too small in YFe₂, and in 29 crystals whose d ln m/d ln V was 1 or more, another meta-GGA found no magnetic order in half, and typically differed by a factor of two in the rest."}, "notes": ["The remaining notes are on the crystal's structure and ground state.", "r²SCAN can make the volume of a compound of divalent Eu 5% too small.", "r²SCAN can choose the wrong magnetic order in a metal."], "caution": "The crystal's structure or ground state is in some doubt; see the notes after the results.", "structure": {"cell": {"a": 13.471, "b": 3.493, "c": 9.635, "beta": 119.56}, "sites": [["Li", "4i", 0.3089, 0, 0.7369], ["Eu", "2a", 0, 0, 0], ["Eu", "4i", 0.1098, 0, 0.4351], ["Eu", "4i", 0.3332, 0, 0.1857], ["O", "4i", 0.0809, 0, 0.6573], ["O", "4i", 0.2657, 0, 0.3829], ["O", "4i", 0.319, 0, 0.9353], ["O", "4i", 0.4592, 0, 0.7745]], "relaxed_in": "r²SCAN", "starting_structure": "a calculated one from the Materials Project"}, "values": {"log_moment_slope_with_log_volume": 0.07, "hydrostatic_bulk_modulus_GPa": 124}, "ground_state": {"method": "r²SCAN", "program": "dft", "energy_above_hull_meV_per_atom": 14, "magnetic_order": "ferromagnetic"}, "notes_on_the_results": {"notes": ["With 2% less and more volume (steps of 0.02 in ln V), and the shape and atoms relaxed, in the same magnetic order, the pressure changes by +2.60 and −2.36 GPa, which is a bulk modulus of 124 GPa. Each 1% of volume changes a by 0.43%, b by 0.37% and c by 0.19%, and the angles too.", "The integral of the spin density's size, which is 2.16 μB per atom, changes by −0.13% when squeezed and by +0.14% when stretched, so d ln m/d ln V is 0.07. The net moment doesn't change.", "The remaining notes are on the crystal's structure and ground state.", "Its Eu has a moment of about 6 μB, which marks it as trivalent, or nearly so. The real trivalent ion has no moment in its ground state, since its orbital moment, which is left out here, cancels its spin. r²SCAN also puts its one empty majority-spin 4f level at or just above the Fermi level, which closes any real gap or makes it far too narrow.", "r²SCAN puts europium's filled 4f states too high, which often closes a gap, and then makes its magnetic order unreliable. In that functional the crystal's electrons nearly fill whole bands, so the real one may well be a semiconductor."]}, "run_times": {"this_property": ["r²SCAN relaxation in a fixed cell, 7 runs (15 atoms, 480 k-points, spin-polarised): from 54 s (2 steps) to 1.7 min (4 steps) on 16 vCPUs (AMD EPYC), summing to 9.3 min."]}}